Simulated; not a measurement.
{"series": "Selective deposition: a molecule's loss from a layer of Hthd [2,2,6,6-tetramethyl-3,5-heptanedione (enol)] on each surface, by H₂ [hydrogen]", "what_changes": "the surface", "about": "These values are gathered from the members' own records, and the series may have further members that aren't given here. A pair of members is compared in the methods that have both. The methods disagree on it if two put it in opposite orders, each by more than any stated margin, and it's otherwise too close to tell if one is within that margin. Signs are counted likewise. A percentage is null where the mean size is within the margin. Agreement between methods doesn't show that they're right.", "quantities": [{"quantity": "the energy of the fastest reaction's top, from the reactants, in eV", "methods_and_checks": ["Each member is the first loss from one small, full layer, of a molecule from its better-held half (or of the nearest pairs, for a disulfide). A molecule's going back as it came is left out of the losses by heat. Which sorts were searched depends on what lies near those molecules, such as a proton of the face's, so a difference between members may be their packings' doing. A lower path, or another reaction altogether, may exist. Plane-wave PAW DFT on slabs in the DFT code. Learned potentials proposed the structures, r²SCAN+rVV10 converged them, and any other method is a single point on those. Energies have no zero-point terms. The fastest of the searched reactions is taken for each member, by transition-state theory at 250 °C and 10 Pa, so its sort can change along the series. No rate can exceed the gas's collisions with a site. A star marks what is bound to the surface, and an amorphous face is one small patch, whose sites may not be typical. A product can fall back until its by-product leaves, or until a further step uses it up, which is assumed to take a second. An H atom that splits off an arriving molecule on a metal is assumed not to return. This method's transition states missed our check against measurements: r²SCAN+rVV10 put 18 of 19, mostly of small molecules on silicon and metals, lower against the gas than experiments do, and was off by 0.38 eV on average (76% of their mean size, or 3.7 decades in a rate at 250 °C), and rev-vdW-DF2 by 0.30 eV (59%). A second check judged r²SCAN+rVV10's mean errors by pass marks that we fixed beforehand. Its measurements are mostly of small molecules, and its desorptions mostly of weakly bound ones, near 200 K. The 55 free-energy barriers to desorption from metals were 22% off, mostly too high, which passes, but is no better than guessing one value for all (rev-vdW-DF2 was 30% off, mostly too low, and misses). Without Au and Ag r²SCAN+rVV10's error is 32%, which would miss. The 31 on bare oxides and graphite were 18% off, which passes (rev-vdW-DF2 was 29% off, and misses). The 20 prefactors of desorption were 1.5 decades off, mostly too high, which only just passes, but is no better than guessing one value for all. The 16 free-energy barriers to a first reaction on metals were 26% off, mostly too low, which misses (rev-vdW-DF2 was 26% off, mostly too low, and misses). The 14 free-energy barriers to a layer's decomposition on metals were 51% off, mostly too high, which misses, and is no better than guessing one value for all (rev-vdW-DF2 was 50% off, and misses). The worst was four times too high, in a perfect layer that left its fragments no free site, and 3 more layers gave no value. The 10 chances that a precursor reacts at a collision were 4.2 decades off, too high in 8, which misses, and is no better than guessing one value for all (rev-vdW-DF2 was 4.0 decades off, too high in 8, and misses). About half of those references are our estimates from the dose that saturates a face, whereas the calculation is for its best site. The 12 chances that H₂ or CH₄ reacts at a collision with a metal were 1.6 decades off, too high in 12, which passes (rev-vdW-DF2 was 1.0 decades off, too high in 10, and passes). The 43 full layers' densities were 27% off, which misses. On metals the outcome was right for 42 of 43 molecules that react on heating, and 18 of 27 that leave whole, which misses. Another 5 of its slowest cases hadn't ended. No rate was checked for a precursor of Mo, Ru or Hf, on a native oxide, or for any precursor on a layer. These are calculated steps on ideal slabs, and no forecast of whether or where a film grows, even where the methods agree. A rule that we built on such steps called 22 of 50 published cases of selective deposition rightly (44%), where always saying “no selectivity” gets 25."], "members": [{"member": "amorphous Al₂O₃ with 7.2 OH per nm²", "note": "C₁₁H₁₉O₂* + H₂ → Hthd + H*. A stretch of its way has no located saddle, and a higher one may lie there. In r²SCAN+rVV10 its products lie 0.68 eV above that top, which can matter more to its rate.", "r²SCAN+rVV10": 1.81, "rev-vdW-DF2": 1.83, "optB88-vdW": 1.86, "HSE06-D3(BJ)": 1.83, "ωB97M-V": 1.94}, {"member": "amorphous SiO₂ with 4.1 OH per nm²", "note": "C₁₁H₁₉O₂* + H₂ → Hthd + H*. The layer is crowded, in that its weakest molecule gains up to 0.5 eV less than a lone one in r²SCAN+rVV10. Any one molecule's loss can relieve that, so a fast loss may only thin the layer.", "r²SCAN+rVV10": 1.88, "rev-vdW-DF2": 1.82, "optB88-vdW": 1.87, "HSE06-D3(BJ)": 1.86, "ωB97M-V": 2.05}, {"member": "amorphous Si₃N₄ with 4.3 NH₂ and 4.3 NH per nm²", "note": "C₁₁H₁₉O₂* + H₂ → Hthd + H*.", "r²SCAN+rVV10": 1.84, "rev-vdW-DF2": 1.79, "optB88-vdW": 1.86, "HSE06-D3(BJ)": 1.84, "ωB97M-V": 2.01}, {"member": "bare Cu(111)", "note": "C₁₁H₁₉O₂* + H₂ → Hthd + H*. Its cell is the wider one. ", "r²SCAN+rVV10": 0.43, "rev-vdW-DF2": 0.37, "optB88-vdW": 0.4}, {"member": "bare Mo(110)", "note": "C₁₁H₁₉O₂* + H₂ → Hthd + H*. One of its bonds parts where no saddle was located, so its saddle is that of another stage. In r²SCAN+rVV10 its products lie 2.37 eV above that top, which can matter more to its rate. Its cell is the wider one. The bound molecule has a bond far longer than in the gas (H–H, by 23%), so it's only loosely called whole. ", "r²SCAN+rVV10": 0.63, "rev-vdW-DF2": 0.71, "optB88-vdW": 0.84}, {"member": "bare TiN(100)", "note": "C₁₁H₁₉O₂* + H₂ → Hthd + H*. Its top is the highest structure on the lowest way through all that DFT's search calculated, and may be no true saddle. Its top has no imaginary vibration among the atoms that were moved, so it's very flat, or needs more of the face to move. In r²SCAN+rVV10 its products lie 1.54 eV above that top, which can matter more to its rate. Its cell is the wider one.", "r²SCAN+rVV10": 1.22, "rev-vdW-DF2": 1.31, "optB88-vdW": 1.33}, {"member": "bare W(110)", "note": "C₁₁H₁₉O₂* + H₂ → Hthd + H*. In r²SCAN+rVV10 its products lie 2.40 eV above that top, which can matter more to its rate. Its cell is the wider one.", "r²SCAN+rVV10": 0.5, "rev-vdW-DF2": 0.56, "optB88-vdW": 0.68}]}, {"quantity": "the fastest reaction's barrier from the bound molecule, in eV", "methods_and_checks": ["Each member is the first loss from one small, full layer, of a molecule from its better-held half (or of the nearest pairs, for a disulfide). A molecule's going back as it came is left out of the losses by heat. Which sorts were searched depends on what lies near those molecules, such as a proton of the face's, so a difference between members may be their packings' doing. A lower path, or another reaction altogether, may exist. Plane-wave PAW DFT on slabs in the DFT code. Learned potentials proposed the structures, r²SCAN+rVV10 converged them, and any other method is a single point on those. Energies have no zero-point terms. The fastest of the searched reactions is taken for each member, by transition-state theory at 250 °C and 10 Pa, so its sort can change along the series. No rate can exceed the gas's collisions with a site. A star marks what is bound to the surface, and an amorphous face is one small patch, whose sites may not be typical. A product can fall back until its by-product leaves, or until a further step uses it up, which is assumed to take a second. An H atom that splits off an arriving molecule on a metal is assumed not to return. This method's transition states missed our check against measurements: r²SCAN+rVV10 put 18 of 19, mostly of small molecules on silicon and metals, lower against the gas than experiments do, and was off by 0.38 eV on average (76% of their mean size, or 3.7 decades in a rate at 250 °C), and rev-vdW-DF2 by 0.30 eV (59%). A second check judged r²SCAN+rVV10's mean errors by pass marks that we fixed beforehand. Its measurements are mostly of small molecules, and its desorptions mostly of weakly bound ones, near 200 K. The 55 free-energy barriers to desorption from metals were 22% off, mostly too high, which passes, but is no better than guessing one value for all (rev-vdW-DF2 was 30% off, mostly too low, and misses). Without Au and Ag r²SCAN+rVV10's error is 32%, which would miss. The 31 on bare oxides and graphite were 18% off, which passes (rev-vdW-DF2 was 29% off, and misses). The 20 prefactors of desorption were 1.5 decades off, mostly too high, which only just passes, but is no better than guessing one value for all. The 16 free-energy barriers to a first reaction on metals were 26% off, mostly too low, which misses (rev-vdW-DF2 was 26% off, mostly too low, and misses). The 14 free-energy barriers to a layer's decomposition on metals were 51% off, mostly too high, which misses, and is no better than guessing one value for all (rev-vdW-DF2 was 50% off, and misses). The worst was four times too high, in a perfect layer that left its fragments no free site, and 3 more layers gave no value. The 10 chances that a precursor reacts at a collision were 4.2 decades off, too high in 8, which misses, and is no better than guessing one value for all (rev-vdW-DF2 was 4.0 decades off, too high in 8, and misses). About half of those references are our estimates from the dose that saturates a face, whereas the calculation is for its best site. The 12 chances that H₂ or CH₄ reacts at a collision with a metal were 1.6 decades off, too high in 12, which passes (rev-vdW-DF2 was 1.0 decades off, too high in 10, and passes). The 43 full layers' densities were 27% off, which misses. On metals the outcome was right for 42 of 43 molecules that react on heating, and 18 of 27 that leave whole, which misses. Another 5 of its slowest cases hadn't ended. No rate was checked for a precursor of Mo, Ru or Hf, on a native oxide, or for any precursor on a layer. These are calculated steps on ideal slabs, and no forecast of whether or where a film grows, even where the methods agree. A rule that we built on such steps called 22 of 50 published cases of selective deposition rightly (44%), where always saying “no selectivity” gets 25."], "members": [{"member": "amorphous Al₂O₃ with 7.2 OH per nm²", "note": "C₁₁H₁₉O₂* + H₂ → Hthd + H*. A stretch of its way has no located saddle, and a higher one may lie there. In r²SCAN+rVV10 its products lie 0.68 eV above that top, which can matter more to its rate.", "r²SCAN+rVV10": 1.92, "rev-vdW-DF2": 1.93, "optB88-vdW": 2.01, "HSE06-D3(BJ)": 1.94, "ωB97M-V": 2.11}, {"member": "amorphous SiO₂ with 4.1 OH per nm²", "note": "C₁₁H₁₉O₂* + H₂ → Hthd + H*. The layer is crowded, in that its weakest molecule gains up to 0.5 eV less than a lone one in r²SCAN+rVV10. Any one molecule's loss can relieve that, so a fast loss may only thin the layer.", "r²SCAN+rVV10": 1.95, "rev-vdW-DF2": 1.88, "optB88-vdW": 1.97, "HSE06-D3(BJ)": 1.93, "ωB97M-V": 2.16}, {"member": "bare Cu(111)", "note": "C₁₁H₁₉O₂* + H₂ → Hthd + H*. Its cell is the wider one. ", "r²SCAN+rVV10": 0.45, "rev-vdW-DF2": 0.33, "optB88-vdW": 0.38}, {"member": "bare Mo(110)", "note": "C₁₁H₁₉O₂* + H₂ → Hthd + H*. One of its bonds parts where no saddle was located, so its saddle is that of another stage. In r²SCAN+rVV10 its products lie 2.37 eV above that top, which can matter more to its rate. Its cell is the wider one. The bound molecule has a bond far longer than in the gas (H–H, by 23%), so it's only loosely called whole. ", "r²SCAN+rVV10": 1.12, "rev-vdW-DF2": 1.08, "optB88-vdW": 1.15}, {"member": "bare TiN(100)", "note": "C₁₁H₁₉O₂* + H₂ → Hthd + H*. Its top is the highest structure on the lowest way through all that DFT's search calculated, and may be no true saddle. Its top has no imaginary vibration among the atoms that were moved, so it's very flat, or needs more of the face to move. In r²SCAN+rVV10 its products lie 1.54 eV above that top, which can matter more to its rate. Its cell is the wider one.", "r²SCAN+rVV10": 1.38, "rev-vdW-DF2": 1.42, "optB88-vdW": 1.47}, {"member": "bare W(110)", "note": "C₁₁H₁₉O₂* + H₂ → Hthd + H*. In r²SCAN+rVV10 its products lie 2.40 eV above that top, which can matter more to its rate. Its cell is the wider one.", "r²SCAN+rVV10": 0.6, "rev-vdW-DF2": 0.66, "optB88-vdW": 0.81}]}, {"quantity": "the fastest reaction's effective free-energy barrier G at 250 °C and 10 Pa, in eV, such that its rate for a site is (kT/h) exp(−G/kT)", "methods_and_checks": ["Each member is the first loss from one small, full layer, of a molecule from its better-held half (or of the nearest pairs, for a disulfide). A molecule's going back as it came is left out of the losses by heat. Which sorts were searched depends on what lies near those molecules, such as a proton of the face's, so a difference between members may be their packings' doing. A lower path, or another reaction altogether, may exist. Plane-wave PAW DFT on slabs in the DFT code. Learned potentials proposed the structures, r²SCAN+rVV10 converged them, and any other method is a single point on those. Energies have no zero-point terms. The fastest of the searched reactions is taken for each member, by transition-state theory at 250 °C and 10 Pa, so its sort can change along the series. No rate can exceed the gas's collisions with a site. A star marks what is bound to the surface, and an amorphous face is one small patch, whose sites may not be typical. A product can fall back until its by-product leaves, or until a further step uses it up, which is assumed to take a second. An H atom that splits off an arriving molecule on a metal is assumed not to return. This method's transition states missed our check against measurements: r²SCAN+rVV10 put 18 of 19, mostly of small molecules on silicon and metals, lower against the gas than experiments do, and was off by 0.38 eV on average (76% of their mean size, or 3.7 decades in a rate at 250 °C), and rev-vdW-DF2 by 0.30 eV (59%). A second check judged r²SCAN+rVV10's mean errors by pass marks that we fixed beforehand. Its measurements are mostly of small molecules, and its desorptions mostly of weakly bound ones, near 200 K. The 55 free-energy barriers to desorption from metals were 22% off, mostly too high, which passes, but is no better than guessing one value for all (rev-vdW-DF2 was 30% off, mostly too low, and misses). Without Au and Ag r²SCAN+rVV10's error is 32%, which would miss. The 31 on bare oxides and graphite were 18% off, which passes (rev-vdW-DF2 was 29% off, and misses). The 20 prefactors of desorption were 1.5 decades off, mostly too high, which only just passes, but is no better than guessing one value for all. The 16 free-energy barriers to a first reaction on metals were 26% off, mostly too low, which misses (rev-vdW-DF2 was 26% off, mostly too low, and misses). The 14 free-energy barriers to a layer's decomposition on metals were 51% off, mostly too high, which misses, and is no better than guessing one value for all (rev-vdW-DF2 was 50% off, and misses). The worst was four times too high, in a perfect layer that left its fragments no free site, and 3 more layers gave no value. The 10 chances that a precursor reacts at a collision were 4.2 decades off, too high in 8, which misses, and is no better than guessing one value for all (rev-vdW-DF2 was 4.0 decades off, too high in 8, and misses). About half of those references are our estimates from the dose that saturates a face, whereas the calculation is for its best site. The 12 chances that H₂ or CH₄ reacts at a collision with a metal were 1.6 decades off, too high in 12, which passes (rev-vdW-DF2 was 1.0 decades off, too high in 10, and passes). The 43 full layers' densities were 27% off, which misses. On metals the outcome was right for 42 of 43 molecules that react on heating, and 18 of 27 that leave whole, which misses. Another 5 of its slowest cases hadn't ended. No rate was checked for a precursor of Mo, Ru or Hf, on a native oxide, or for any precursor on a layer. These are calculated steps on ideal slabs, and no forecast of whether or where a film grows, even where the methods agree. A rule that we built on such steps called 22 of 50 published cases of selective deposition rightly (44%), where always saying “no selectivity” gets 25."], "members": [{"member": "amorphous Al₂O₃ with 7.2 OH per nm²", "note": "C₁₁H₁₉O₂* + H₂ → Hthd + H*. A stretch of its way has no located saddle, and a higher one may lie there. In r²SCAN+rVV10 its products lie 0.68 eV above that top, which can matter more to its rate. In r²SCAN+rVV10 that rate is 10^-16.1 s⁻¹.", "r²SCAN+rVV10": 3.02, "rev-vdW-DF2": 3.01, "optB88-vdW": 3.32, "HSE06-D3(BJ)": 3.01, "ωB97M-V": 3.2}, {"member": "amorphous SiO₂ with 4.1 OH per nm²", "note": "C₁₁H₁₉O₂* + H₂ → Hthd + H*. In r²SCAN+rVV10 that rate is 10^-16.4 s⁻¹. The layer is crowded, in that its weakest molecule gains up to 0.5 eV less than a lone one in r²SCAN+rVV10. Any one molecule's loss can relieve that, so a fast loss may only thin the layer.", "r²SCAN+rVV10": 3.05, "rev-vdW-DF2": 2.99, "optB88-vdW": 3.05, "HSE06-D3(BJ)": 3.04, "ωB97M-V": 3.23}, {"member": "amorphous Si₃N₄ with 4.3 NH₂ and 4.3 NH per nm²", "note": "C₁₁H₁₉O₂* + H₂ → Hthd + H*. In r²SCAN+rVV10 that rate is 10^-17.2 s⁻¹.", "r²SCAN+rVV10": 3.14, "rev-vdW-DF2": 3.09, "optB88-vdW": 3.16, "HSE06-D3(BJ)": 3.13, "ωB97M-V": 3.31}, {"member": "bare Cu(111)", "note": "C₁₁H₁₉O₂* + H₂ → Hthd + H*. In r²SCAN+rVV10 that rate is 10^-1.3 s⁻¹. Its cell is the wider one. ", "r²SCAN+rVV10": 1.48, "rev-vdW-DF2": 1.41, "optB88-vdW": 1.45}, {"member": "bare Mo(110)", "note": "C₁₁H₁₉O₂* + H₂ → Hthd + H*. One of its bonds parts where no saddle was located, so its saddle is that of another stage. In r²SCAN+rVV10 its products lie 2.37 eV above that top, which can matter more to its rate. In r²SCAN+rVV10 that rate is 10^-20.7 s⁻¹. Its cell is the wider one. The bound molecule has a bond far longer than in the gas (H–H, by 23%), so it's only loosely called whole. ", "r²SCAN+rVV10": 3.5, "rev-vdW-DF2": 3.22, "optB88-vdW": 3.42}, {"member": "bare TiN(100)", "note": "C₁₁H₁₉O₂* + H₂ → Hthd + H*. Its top is the highest structure on the lowest way through all that DFT's search calculated, and may be no true saddle. Its top has no imaginary vibration among the atoms that were moved, so it's very flat, or needs more of the face to move. In r²SCAN+rVV10 its products lie 1.54 eV above that top, which can matter more to its rate. In r²SCAN+rVV10 that rate is 10^-17.9 s⁻¹. Its cell is the wider one.", "r²SCAN+rVV10": 3.21, "rev-vdW-DF2": 2.91, "optB88-vdW": 3.42}, {"member": "bare W(110)", "note": "C₁₁H₁₉O₂* + H₂ → Hthd + H*. In r²SCAN+rVV10 its products lie 2.40 eV above that top, which can matter more to its rate. In r²SCAN+rVV10 that rate is 10^-23.3 s⁻¹. Its cell is the wider one.", "r²SCAN+rVV10": 3.77, "rev-vdW-DF2": 3.2, "optB88-vdW": 3.31}]}]}